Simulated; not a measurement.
{"formula": "Sc3TiN4", "space_group": "Cmmm", "property": "Bader charges", "method": {"name": "r²SCAN, with Bader's analysis of the density", "program": "our DFT code", "known_error": "In our tests on over 100 crystals, our DFT code's and VASP's mean charges of an element differed by 0.01 e in the median, and by about 0.3 e at most, in perchlorates, where our DFT code's match a calculation with all the electrons."}, "notes": ["A Bader charge is not an oxidation state: in a salt it's usually smaller, and in an alloy it also counts how the atoms share the space.", "Our own script averages the atoms' charges, and gives any maximum of the density on a bond between two like atoms of a non-metal or metalloid to those atoms.", "Electrons between the atoms, as in an electride, count as an atom's unless the density has a maximum there."], "structure": {"cell": {"a": 6.262, "b": 8.827, "c": 3.123}, "sites": [["Sc", "2a", 0, 0, 0], ["Sc", "4f", 0.25, 0.25, 0.5], ["Ti", "2b", 0.5, 0, 0], ["N", "4h", 0.2601, 0, 0.5], ["N", "4i", 0, 0.2561, 0]], "relaxed_in": "r²SCAN", "starting_structure": "a calculated one from the Alexandria database"}, "values": {"mean_charges_e": {"Sc": 1.83, "Ti": 1.95, "N": -1.86}, "mean_basin_volumes_Å3": {"Sc": 8.5, "Ti": 8.0, "N": 13.2}}, "ground_state": {"method": "r²SCAN", "program": "our DFT code", "energy_above_hull_meV_per_atom": 3, "magnetic_order": "none"}, "run_times": {"this_property": ["Our DFT code, r²SCAN single point with Bader charges (8 atoms, 960 k-points): 18 s on 4 vCPUs (AMD EPYC)."]}}